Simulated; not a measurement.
{"formula": "EuSnS2", "space_group": "P2_1/c", "property": "magnetic ordering temperature, exchange couplings and magnons", "method": {"name": "r²SCAN+U (U = 5.4 eV on Eu) linear response, with a classical Monte Carlo", "program": "The DFT code and UppASD 6.0.2", "known_error": "It gave 0.5 to 2.9 times the measured one, and came within a quarter for none."}, "notes": ["These values belong to the calculated collinear order, which may well not be the real one, and another order would have others.", "The spins are turned slightly, with all the electrons free to relax, and the energy is mapped on E = −Σ J e·e over pairs of unit vectors, so a positive J favours parallel spins.", "The model leaves out anisotropy, which can hold a collinear order against a small gain.", "The Curie–Weiss temperature is much rougher than an ordering temperature, and can have the wrong sign where couplings compete.", "A coupling's neighbours are the number of such pairs that an atom of its first site has, on average.", "With the same couplings, quantum spins S would have mean-field and Curie–Weiss temperatures (S + 1)/S times as large as these classical ones.", "The model leaves out the spins' dipolar energy, which matters where they order at a few kelvin.", "With a U the couplings and magnons may still be too strong. Classical spins order too low, which can hide that in the temperature.", "The values leave out spin–orbit coupling.", "The remaining notes are on the crystal's structure and ground state.", "r²SCAN can make the volume of a compound of divalent Eu 5% too small.", "r²SCAN puts europium's filled 4f states too high, so the real gap may be much wider than r²SCAN's.", "r²SCAN+rVV10 can choose the wrong magnetic order, or give one to a crystal that really has none."], "caution": "Some of these results are doubtful; see the notes after them.", "structure": {"cell": {"a": 5.856, "b": 11.546, "c": 5.892, "beta": 95.33}, "sites": [["Eu", "4e", 0.0489, 0.1222, 0.2624], ["Sn", "4e", 0.4635, 0.6233, 0.7008], ["S", "4e", 0.0924, 0.1238, 0.7665], ["S", "4e", 0.4449, 0.6521, 0.1406]], "relaxed_in": "r²SCAN+rVV10", "starting_structure": "a calculated one from the Open Quantum Materials Database"}, "values": {"curie_temperature_K": null, "mean_field_temperature_K": null, "curie_weiss_temperature_K": 7.2, "model_keeps_the_order": false, "magnon_bandwidth_meV": null, "mean_spins_with_what_they_induce_μB": {"Eu": 7.0}, "chief_couplings": [{"pair": "Eu–Eu", "distance_Å": 4.05, "neighbours": 1, "J_meV": 1.28}, {"pair": "Eu–Eu", "distance_Å": 4.17, "neighbours": 2, "J_meV": 0.91}, {"pair": "Eu–Eu", "distance_Å": 4.19, "neighbours": 1, "J_meV": 0.85}, {"pair": "Eu–Eu", "distance_Å": 5.8, "neighbours": 2, "J_meV": -0.35}, {"pair": "Eu–Eu", "distance_Å": 5.86, "neighbours": 2, "J_meV": -0.31}, {"pair": "Eu–Eu", "distance_Å": 5.89, "neighbours": 2, "J_meV": -0.59}]}, "ground_state": {"method": "r²SCAN+rVV10", "program": "dft", "energy_above_hull_meV_per_atom": 21, "magnetic_order": "ferromagnetic", "kind_of_order_is_decided_in_this_method": false}, "notes_on_the_results": {"notes": ["Europium's couplings are weak, so they can be sensitive to the PAW data, to the U, and to the orbitals on which that acts, which here are orthogonalised pseudo-atomic ones.", "In this calculation it is an insulator.", "All of one atom's couplings add up to: Eu +1.86 meV. The model fades them out between 7 and 14 Å, and each sum is of the faded ones, though the chief couplings are given whole.", "Cooled in UppASD, the model ends in a spiral or canted state, 0.46 meV per spin below this order. That gain is 32.9% of the cooled state's energy. In that state the Eu–Eu pairs at 4.17 Å that are parallel in this order have a mean cosine of 0.00, and the Eu–Eu pairs at 5.89 Å that are parallel in this order have a mean cosine of −1.00.", "In a classical Monte Carlo (UppASD) the cooled state orders at 4.2 K, against 11 K in mean field. Since that state isn't the collinear order that was calculated, neither of its temperatures is given as a value. Couplings from small turns may not hold so far from the calculated order, so they suggest only that turning some spins would lower it.", "The response is on a k-mesh of 56 points, with a smearing of 0.05 eV.", "The remaining notes are on the crystal's structure and ground state.", "The magnetic order is undecided, since the lowest states are too close to rank with confidence."]}, "run_times": {"this_property": ["r²SCAN+U single point (16 atoms, 48 k-points, spin-polarised, light settings): 15 s on 16 vCPUs (Intel Xeon).", "r²SCAN+U single point with exchange couplings (16 atoms, 56 k-points, spin-polarised): 6.9 min on 8 vCPUs (Intel Xeon).", "UppASD, classical Heisenberg Monte Carlo temperature scan with the model's ground state (4 spins and 240 couplings per cell, supercells of some thousands of spins): 2.1 min on 2 vCPUs (AMD EPYC).", "Together these used 63 vCPU-minutes."]}}